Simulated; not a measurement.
{"formula": "SrGa2O4", "space_group": "P2_1", "property": "point defect", "of": {"defect": "La on Sr's site", "site": ["Sr", "2a", 0.1964, 0, 0.0361]}, "method": {"name": "HSE06 supercell at one k-point, with the atoms held where r²SCAN left them after a search in PBEsol, and corrected for its size", "program": "VASP 6.6.1, with our DFT code for the band gap and the permittivities, and pydefect 0.10.1 for the correction"}, "notes": ["Charges from +1 to −1 were calculated, in a supercell of 56 atoms whose images lie 9.7 Å apart. There, at one mean-value k-point, away from Γ, VASP relaxed twelve defect structures with PBEsol, and then, with r²SCAN, the best at each charge that the defect held. A relaxation stops, often at its first step in the second functional, once it is predicted to gain under 4 meV more in the first or 8 meV in the second, and that gain is counted. One that runs out of steps may have up to 50 meV left. The size correction (after Kumagai and Oba) uses a static permittivity of 7.8 to 11.1 by axis. Of two sites it is on the one that is lowest at a charge of +1, by 0.14 eV in PBEsol. Its other charges were started only there, and on another site its levels may differ.", "Only the nearest neighbours are listed, so longer bonds may be left out.", "The remaining notes are on the crystal's structure and ground state.", "The gap in r²SCAN is typically 20 to 30% too narrow, by our tests."], "caution": "Some of these results are doubtful; see the notes after them.", "values": {"host_band_gap_eV": 4.81, "stable_charges": [1, 0], "transition_levels": [{"charges": "+1/0", "above_valence_band_eV": 4.75, "below_conduction_band_eV": 0.06, "kind": "shallow donor"}]}, "structure": {"cell": {"a": 5.316, "b": 8.984, "c": 8.496, "beta": 93.77}, "sites": [["Sr", "2a", 0.1964, 0, 0.0361], ["Sr", "2a", 0.2459, 0.008, 0.49], ["Ga", "2a", 0.1927, 0.6756, 0.3242], ["Ga", "2a", 0.2239, 0.6726, 0.7159], ["Ga", "2a", 0.2694, 0.3449, 0.2024], ["Ga", "2a", 0.2942, 0.333, 0.8094], ["O", "2a", 0.0627, 0.7931, 0.852], ["O", "2a", 0.0894, 0.4841, 0.7298], ["O", "2a", 0.0961, 0.7361, 0.5201], ["O", "2a", 0.1165, 0.1568, 0.7898], ["O", "2a", 0.3419, 0.4925, 0.3469], ["O", "2a", 0.3694, 0.4075, 0.0103], ["O", "2a", 0.3944, 0.8293, 0.2699], ["O", "2a", 0.4293, 0.1685, 0.2643]], "relaxed_in": "r²SCAN", "starting_structure": "a guess, made by putting other elements into another crystal's structure, and relaxing or resizing it with learned potentials"}, "ground_state": {"method": "r²SCAN", "program": "our DFT code", "energy_above_hull_meV_per_atom": 7, "magnetic_order": "none"}, "notes_on_the_results": {"notes": ["VASP then ran HSE06 on three of the defect's structures and on the perfect cell, with the atoms held. Those are the states that were stable in r²SCAN or might become so, with any other spin that lay lowest in PBEsol but that neither of the two could hold, and the hybrid hasn't tested any other charge. The valence-band top is the perfect cell's highest level, moved by r²SCAN's step from its k-point to the true top, and the gap of 4.8 eV is HSE06's by our DFT code.", "As the Fermi level rises through the gap, the defect's charge goes from +1 to 0. (+1/0) is shallow: no deeper state of its electron was found, and a hydrogen-like model with a calculated band mass of 0.38 free-electron masses binds it by roughly 0.058 eV. No negative state was found to be stable in the gap (though the crossing (+1/−1) lies only 0.15 eV inside the conduction band).", "Counting from the valence-band top, the study from r²SCAN's energies, in the same gap, has (+1/0) shallow, about 0.058 eV from the conduction-band bottom by a hydrogen-like model; (0/−1) at 4.80 eV.", "At a charge of +1, it has 7 O at 2.43 to 2.89 Å, where Sr had 6 O at 2.50 to 2.70 Å.", "In HSE06 some of the charge is in a band at a charge of 0, so that state is left out.", "Where La has a partly filled d or f shell, its levels are less sure, since its structures and spins come from semilocal functionals, and a hybrid too can misplace such a shell. At a charge of −1 the extra electrons spread widely from each of the search's usual starting structures that settled in PBEsol, whose conduction band lies too low. So four distorted starting structures were relaxed again at a k-point where that band lies 1.01 eV higher. The lowest structure that kept those electrons localised was relaxed in r²SCAN at the usual k-point, and kept them there too.", "These further numbers aren't settled. A state at a charge of 0 isn't counted, since some of the charge is in a band. If it is counted, then by HSE06's own states, at +1, 0 and −1, (+1/0) lies 0.19 eV inside the conduction band. The energy of so spread an electron depends on the cell. At its one k-point, the perfect crystal's lowest empty level lies 0.56 eV above the conduction-band bottom, and the electron gains up to 0.16 eV by exchange with itself.", "A shallow level's depth isn't the hybrid's own, since the model takes its mass and permittivity from the study in r²SCAN. HSE06 often makes so wide a gap too narrow, by a few tenths of an eV or, in the widest, by over 2 eV, so levels may lie further from one edge or both than is given, and one just inside the true gap may be missed.", "The remaining notes are on the crystal's structure and ground state.", "The crystal lies 7 meV per atom above another structure of this formula, one from the Materials Project in space group P2_1/c."], "on_the_method": {"known_error": "Twenty donors' levels were 0.13 eV from measured ones on average, but the eight deeper than 0.1 eV were 0.3 off and the worst 1.2."}}, "run_times": {"this_property": ["Our DFT code, r²SCAN single point (28 atoms, 24 k-points): 35 s on 4 vCPUs (Intel Xeon).", "Our DFT code, HSE06 single point (28 atoms, 16 k-points): 3.2 min on 16 vCPUs (Intel Xeon).", "Our DFT code, r²SCAN single point with band energies (28 atoms, 54 k-points, bands at 4 k-points): 11 s on 16 vCPUs (AMD EPYC).", "Our DFT code, r²SCAN DFPT Γ-point phonons, permittivity and Born charges with their ground state (28 atoms, 24 k-points, further k-points of its own for the field's response): 6.7 min on 16 vCPUs (Intel Xeon).", "pydefect, finite-size charge corrections, 14 runs: 2 to 3 s each on 4 vCPUs, summing to 31 s.", "Its runs, timed or not, include those on the perfect crystal, and the semilocal search for the defect's structures."]}}